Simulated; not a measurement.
{"what": "Modifying a surface, as before an etch: added H, on bare ZrN(100)", "coverage": "16 H atoms in the cell, which is 19.1 per nm², or 2 for each (1×1) cell of the unreconstructed face", "series": "The coverage changes, through 1, 2, 4, 6, 8, 12, 16 and 24 in the cell.", "method": "Plane-wave PAW DFT in our DFT code, with a smooth cutoff centred on 570 eV, a shifted 4×4 mesh, a dipole correction, and Gaussian smearing of 0.2 eV, extrapolated to zero. Slabs and gases were relaxed in r²SCAN+rVV10. RPBE and rev-vdW-DF2 are single points on the r²SCAN+rVV10 structures and lattice, and of those only rev-vdW-DF2 has dispersion. The cell keeps the untreated lattice, so a modified layer can be strained. Energies have no zero-point, thermal or spin–orbit terms, and none is a barrier. Each slab's energy had a search for lower electronic states, spin-polarised ones included. Each gas is the lowest of a few shapes, in each functional's own lowest spin, which needn't be the measured ground state.", "starting_surface": "Zr₃₂N₃₂, over 83.8 Å². The slab was cut from the bulk crystal, with 4 atomic layers. The lowest 2 are held at the bulk's places.", "search": "Basin hopping with short anneals, on the learned potentials PET-MAD-XS and PET-MAD-S (1.6), which have no spin, tried 22,299 structures, with the added atoms on the surface, in its bonds and beneath it. From the lowest, 200 more were tried on another learned potential. The lowest structures on like materials, at a lower coverage (repeated at other sites), at a neighbouring coverage (after a further search) and with other added elements were also tried here, first on a learned potential. The structure shown was missed by this coverage's own search, and found by a further search from a neighbouring coverage's lowest. The surface's own atoms could move, but none was added or lost. A structure didn't count if a molecule had come off (but for a hydride that hydrogen bonds hold), if two like added atoms had bonded, if one lay among the held atoms, or if it stood over 6 Å above the starting top. DFT calculated 21 of them and relaxed 9, with PET-MAD-S choosing the optimiser's steps. DFT ranked them without spin, apart from the few that had a search for lower states. The lowest in this cell needn't be the real surface's form, nor one that it can reach.", "known_errors": "This surface's values haven't been checked against measurements. On elemental metals, r²SCAN+rVV10 overbound 14 measured adatoms by a mean 12% of their bonds (0.41 eV), and RPBE erred by 5%. Against nine measured enthalpies of reactions among main-group gases, the bare electronic energies were off by a mean 2% (0.16 eV) in r²SCAN+rVV10, 8% in RPBE, 5% in rev-vdW-DF2 and 2% in HSE06. Against four of tungsten's fluorides, which also lack spin–orbit coupling, r²SCAN+rVV10 overbound by a mean 7% (0.9 eV). Removal energies haven't been checked against measurements, and aren't etch rates. They can jump by several eV between coverages, with how well the hole heals. Of about 1,600 whose remaining atoms another calculation also reached, a fifth were over 10% lower with the rest in its lowest known form. RPBE's removal energies can be far below the others'. In one test each on Si, TiN and HfO₂, relaxing the slabs in RPBE at its own volume raised them by 1, 5 and 19% (up to 0.65 eV), which closed under a fifth of that difference. A second search, twice as hard and from another seed, ended over 0.05 eV a cell above or below the first in 3 of 78 plain overlayers, and in 33 of 76 rebuilt layers. Those 33 differed by a median 3% of the mean reaction energy (0.04 eV), and four by over 10%. On the same structures and one k-point, VASP differed from our DFT code by a mean 0.7% in both 173 reaction energies (0.01 eV) and 100 removal energies (0.03 eV). Lower structures can still have been missed. A rebuilt layer's shift of levels depends on the structure that its search ended in, which all the methods share. In 76 such layers a second search moved it by a mean 22% (0.24 eV) in r²SCAN+rVV10, and by up to 2 eV, with a change of sign. It moved 78 plain overlayers' shifts by a mean 4%, and seven of those by 0.05 to 0.5 eV.", "lowest_structure_in_r²SCAN+rVV10": "Back bonds broken in the cell: 8. Added atoms that lie beneath a neighbour, other than H on N, O or a halogen: 0. Formed, and still on the surface: 1 NH₃ (1 bonded to an atom of the surface).", "reaction_energies_eV (negative is downhill)": [{"reaction": "1/2 H₂(g) → H(surface)", "mean_from_the_starting_surface": {"r²SCAN+rVV10": -0.14, "RPBE": 0.05, "rev-vdW-DF2": -0.05}, "methods_on_its_sign": "they disagree, though the two with dispersion agree", "mean_from_12_to_16_in_the_cell": {"r²SCAN+rVV10": -0.15, "RPBE": 0.01, "rev-vdW-DF2": -0.09}}, {"reaction": "H(g) → H(surface)", "mean_from_the_starting_surface": {"r²SCAN+rVV10": -2.47, "RPBE": -2.24, "rev-vdW-DF2": -2.48}, "methods_on_its_sign": "they agree"}], "taking_off_an_atom": {"about": "The energy to take one atom of the surface into the gas, alone or with ligands from within 5 Å. PET-MAD-S ranked up to 12 unlike atoms that have enough within that reach, mostly with only their own and the nearest others, and DFT relaxed what the easiest of those left behind. That had no further search, so each value is an upper bound on its reaction's energy in this cell. A lone atom was taken from a modified site. Bonds and moves are net changes, since a like atom can drop into the hole. Only these products were tried.", "from_this_surface": [{"leaves_as": "Zr(g)", "its_unpaired_electrons_in_r²SCAN+rVV10": 4, "energy_eV": {"r²SCAN+rVV10": 8.5, "RPBE": 7.63, "rev-vdW-DF2": 9.12}, "methods_on_the_sign": "they agree", "bonds_cut": {"Zr–N": 5, "Zr–H": 1}, "net_bonds_gained_by_the_rest": {"Zr–H": 2}, "atoms_tried": 7, "largest_move_of_the_rest_Å": 2.88}, {"leaves_as": "NH₃(g)", "its_unpaired_electrons_in_r²SCAN+rVV10": 0, "energy_eV": {"r²SCAN+rVV10": 1.54, "RPBE": 0.87, "rev-vdW-DF2": 1.42}, "methods_on_the_sign": "they agree", "bonds_cut": {"Zr–N": 1}, "its_ligands": "It had 3 of its 3 ligands already.", "atoms_tried": 8, "largest_move_of_the_rest_Å": 0.19}], "from_the_starting_surface": [{"leaves_as": "Zr(g)", "its_unpaired_electrons_in_r²SCAN+rVV10": 4, "energy_eV": {"r²SCAN+rVV10": 8.88, "RPBE": 8.31, "rev-vdW-DF2": 9.48}, "methods_on_the_sign": "they agree", "bonds_cut": {"Zr–N": 5}, "atoms_tried": 1, "largest_move_of_the_rest_Å": 0.18}]}, "the_modified_layer": {"about": "All in r²SCAN+rVV10, as means over each group. For the surface's own atoms, two numbers are the values before and after the modification. Bonds are judged by distance. A back bond joins two of the starting surface's atoms, other than H and terminal groups, and counts as broken once it's 25% longer or another atom has gone into it. ICOHP (more negative for a stronger covalent bond, and not a bond energy) and the bond order ICOBI come from our DFT code's own, still provisional projection, and compare only between bonds of the same elements. Bader's charges are left out where their basins are in doubt. Löwdin's depend on the projection, and show only trends.", "added_atoms": [{"atoms": "9 H, bonded to 2 Zr", "height_over_those_Å": 1.18, "Bader_charge_e": -0.57, "Löwdin_charge_e": -0.27, "H–Zr": {"length_Å": 2.065, "range_Å": [1.91, 2.14], "ICOHP_eV": -2.16, "ICOBI": 0.38}}, {"atoms": "5 H, bonded to 1 N", "height_over_those_Å": 0.44, "Bader_charge_e": 0.4, "Löwdin_charge_e": 0.34, "H–N": {"length_Å": 1.018, "ICOHP_eV": -8.92, "ICOBI": 0.85}}, {"atoms": "2 H, bonded to 3 Zr", "height_over_those_Å": 0.36, "Bader_charge_e": -0.68, "Löwdin_charge_e": -0.23, "H–Zr": {"length_Å": 2.078, "range_Å": [2.01, 2.13], "ICOHP_eV": -1.76, "ICOBI": 0.24}}], "lowest_and_highest_added_atom_over_the_starting_top_Å": [-0.41, 2.97], "mean_distance_to_the_nearest_like_added_atom_Å": {"H": 2.05}, "the_surface's_atoms": [{"atoms": "1 lifted N, bonded to 2 H of the added atoms", "rise_Å": 1.63, "Bader_charge_e": [-1.93, -1.38], "change_of_Löwdin_charge_e": 0.03, "back_bonds_an_atom": {"before": 5.0, "kept": 2.0, "broken": 3.0}, "kept_back_bonds": {"to": "Zr", "length_Å": [2.295, 2.287], "ICOHP_eV": [-3.57, -3.62], "ICOBI": [0.553, 0.542]}}, {"atoms": "1 lifted N, bonded to 3 H of the added atoms", "rise_Å": 2.35, "Bader_charge_e": [-1.93, -1.19], "change_of_Löwdin_charge_e": 0.15, "back_bonds_an_atom": {"before": 5.0, "kept": 1.0, "broken": 4.0}, "kept_back_bonds": {"to": "Zr", "length_Å": [2.293, 2.387], "ICOHP_eV": [-3.58, -2.88], "ICOBI": [0.556, 0.392]}}, {"atoms": "3 Zr, bonded to 1 H of the added atoms", "rise_Å": 0.02, "Bader_charge_e": [1.94, 1.99], "change_of_Löwdin_charge_e": 0.03, "back_bonds_an_atom": {"before": 5.7, "kept": 5.0, "broken": 0.7}, "kept_back_bonds": {"to": "N", "length_Å": [2.281, 2.274], "ICOHP_eV": [-3.36, -3.53], "ICOBI": [0.48, 0.512]}}, {"atoms": "2 Zr, bonded to 2 H of the added atoms", "rise_Å": 0.22, "Bader_charge_e": [2.0, 2.14], "change_of_Löwdin_charge_e": 0.07, "back_bonds_an_atom": {"before": 5.0, "kept": 5.0}, "kept_back_bonds": {"to": "N", "length_Å": [2.267, 2.302], "ICOHP_eV": [-3.69, -3.34], "ICOBI": [0.582, 0.497]}}, {"atoms": "3 Zr, bonded to 3 H of the added atoms", "rise_Å": 0.26, "Bader_charge_e": [1.99, 2.13], "change_of_Löwdin_charge_e": 0.05, "back_bonds_an_atom": {"before": 5.0, "kept": 4.0, "broken": 1.0, "new": {"Zr": 0.3}}, "kept_back_bonds": {"to": "N", "length_Å": [2.261, 2.281], "ICOHP_eV": [-3.71, -3.54], "ICOBI": [0.588, 0.538]}}, {"atoms": "2 Zr, bonded to 4 H of the added atoms", "rise_Å": 0.52, "Bader_charge_e": [1.99, 2.16], "change_of_Löwdin_charge_e": 0.06, "back_bonds_an_atom": {"before": 5.0, "kept": 3.5, "broken": 1.5, "new": {"Zr": 0.5}}, "kept_back_bonds": {"to": "N", "length_Å": [2.275, 2.347], "ICOHP_eV": [-3.65, -3.01], "ICOBI": [0.573, 0.468]}}], "broken_back_bonds_in_the_cell": 8}, "levels_eV": {"work_function_before_and_after": {"r²SCAN+rVV10": [2.29, 3.74], "RPBE": [2.13, 3.63], "rev-vdW-DF2": [2.72, 3.97]}, "its_change": {"r²SCAN+rVV10": 1.46, "RPBE": 1.51, "rev-vdW-DF2": 1.25}}, "other_structures": {"others_that_r²SCAN+rVV10_relaxed_to_within_0.01_to_0.2_eV_a_cell": 1, "some_with_other_sites_or_bonds (which needn't be the next lowest)": [{"r²SCAN+rVV10_energy_above_this_one_eV_a_cell": 0.75, "added_atoms": "6 H bonded to 1 N; 6 H bonded to 2 Zr; 2 H bonded to 1 Zr; 2 H bonded to 5 Zr. Broken bonds of the surface's own: 8."}, {"r²SCAN+rVV10_energy_above_this_one_eV_a_cell": 0.92, "added_atoms": "8 H bonded to 2 Zr; 5 H bonded to 1 N; 1 H bonded to 3 Zr; 1 H bonded to 3 Zr, with at least one of those over 0.6 Å above it; 1 H bonded to 5 Zr. Broken bonds of the surface's own: 9. New ones: 2."}, {"r²SCAN+rVV10_energy_above_this_one_eV_a_cell": 2.41, "added_atoms": "12 H bonded to 2 Zr; 4 H bonded to 1 N. Broken bonds of the surface's own: 0."}]}, "structure": {"about": "Relaxed in r²SCAN+rVV10, in Cartesian Å, and without its 32 deepest atoms.", "cell": [[9.154, 0.0, 0.0], [0.0, 9.154, 0.0], [0.0, 0.0, 26.0]], "added": ["H 7.11 2.15 11.89", "H 5.51 2.14 11.50", "H 6.37 0.75 11.43", "H 1.66 5.54 11.25", "H 0.43 6.61 11.03", "H 3.58 3.49 10.60", "H 3.58 1.01 10.59", "H 1.18 3.34 10.58", "H 1.07 1.01 10.57", "H 5.54 8.22 10.52", "H 8.23 7.94 10.31", "H 5.82 5.46 10.26", "H 7.79 3.66 10.19", "H 8.00 5.76 9.29", "H 6.55 4.28 8.52", "H 0.28 7.22 8.51"], "others": ["N 6.42 1.75 11.26", "N 1.11 6.03 10.55", "Zr 2.37 2.21 9.43", "Zr 6.63 7.10 9.16", "Zr 0.21 4.40 9.13", "Zr 4.52 0.07 9.00", "Zr 0.04 0.11 8.99", "Zr 4.49 4.53 8.98", "Zr 6.89 2.27 8.98", "Zr 2.32 6.85 8.87", "N 4.45 6.88 8.75", "N 6.86 0.12 8.73", "N 2.29 9.10 8.72", "N 4.62 2.28 8.72", "N 0.06 2.23 8.70", "N 2.36 4.49 8.69", "N 6.86 6.87 6.77", "N 9.15 4.58 6.71", "N 0.01 0.02 6.67", "N 4.57 4.57 6.67", "N 4.57 0.01 6.67", "N 6.87 2.29 6.65", "N 2.29 6.86 6.64", "N 2.30 2.27 6.60", "Zr 6.88 9.15 6.58", "Zr 0.01 2.32 6.57", "Zr 4.57 2.30 6.57", "Zr 2.27 4.55 6.57", "Zr 4.60 6.85 6.57", "Zr 2.28 0.02 6.56", "Zr 9.13 6.86 6.55", "Zr 6.88 4.59 6.55"]}, "run_times": ["r²SCAN+rVV10 relaxation of the starting surface in our DFT code, with other functionals' single points (64 atoms): 1,320 s on 16 vCPUs (AMD EPYC).", "r²SCAN+rVV10 relaxations of a gas in our DFT code, with other functionals' single points, 4 runs (1 to 4 atoms): 29 to 553 s each on 8 vCPUs (AMD EPYC, Intel Xeon).", "relaxations with the treatment undone, on the learned potential PET-MAD-S (1.6): 35 s on 32 vCPUs (AMD EPYC 9755).", "r²SCAN+rVV10 relaxations of the surfaces that products leave behind, in our DFT code, with other functionals' single points, 2 runs (63 to 76 atoms): 654 to 2,465 s each on 32 vCPUs (AMD EPYC 9755, Intel Xeon).", "basin hopping on the learned potentials PET-MAD-XS and PET-MAD-S (1.6), 3 runs (80 atoms): 1,706 to 2,340 s each on 16 vCPUs (AMD EPYC, Intel Xeon).", "random changes to structures, with no calculation: 7 s on 4 vCPUs (AMD EPYC).", "relaxations with a learned potential, and not DFT, 5 runs (80 atoms): 1 to 26 s each on one shared H100.", "r²SCAN+rVV10 relaxations of a coverage's candidates in our DFT code, with other functionals' single points, 2 runs (80 atoms): 1,504 to 3,170 s each on 32 vCPUs (AMD EPYC, AMD EPYC 9755)."]}